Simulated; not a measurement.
{"formula": "PuIr3B2", "space_group": "P6/mmm", "property": "altermagnetism and spin splitting", "method": {"name": "r²SCAN", "program": "dft", "known_error": "Its classing of a given order agreed with a second analysis for all 137 antiferromagnets in our tests, so it is as sure as the calculated order and structure."}, "notes": ["The values leave out spin–orbit coupling.", "The remaining notes are on the crystal's structure and ground state.", "A partly filled 5f shell has several states in r²SCAN, and a calculation can end in one that is up to 0.1 eV per atom above the lowest, with another gap and another ranking of the magnetic orders. In our tests, r²SCAN's volumes for metals with moments on plutonium ran from 6% too small to 10% too large.", "The moments on plutonium are the spins alone, without the orbital moment, which opposes the spin and is usually as large or larger. The real moments on plutonium, and their order, may be quite different, and in many such metals they vanish. With five 5f electrons plutonium's real moment is about 1 μB at most, and with six it is zero, so a larger spin here doesn't mean a larger real moment.", "DFT can miss strong correlation in the 5f bands of plutonium, so the real states at the Fermi level may be quite different.", "r²SCAN can give a metal moments that are too large, or that the real one lacks, and can choose the wrong order."], "caution": "The crystal's structure or ground state is in some doubt; see the notes after the results.", "values": {"is_altermagnet": false, "largest_spin_moment_within_a_sphere_μB": 4.93}, "structure": {"cell": {"a": 5.68, "c": 2.893}, "sites": [["Pu", "1a", 0, 0, 0], ["Ir", "3g", 0.5, 0, 0.5], ["B", "2c", "1/3", "2/3", 0]], "relaxed_in": "r²SCAN", "starting_structure": "a calculated one from the Materials Project"}, "ground_state": {"method": "r²SCAN", "program": "dft", "energy_above_hull_meV_per_atom": 0, "magnetic_order": "antiferromagnetic"}, "notes_on_the_results": {"notes": ["In the calculated order, spins are parallel out to 2.89 Å, and opposed in 2/3 of the Pu–Pu pairs at 5.68 Å and in none at 5.79 Å. The real crystal's pattern can be another.", "It isn't an altermagnet, since a translation takes one spin's atoms to the other's, which makes the two spins' bands the same at every k-point. None of the orders that were searched is one.", "The remaining notes are on the crystal's structure and ground state.", "Spin–orbit coupling takes the ground state's density of states at the Fermi level from 0.32 to 0.66 per eV per atom. So large a change may come from a sharp peak, and is then unreliable."]}}